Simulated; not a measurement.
{"formula": "IrSbAs", "space_group": "P2_1/c", "property": "point defect", "of": {"defect": "C on As's site"}, "method": {"name": "r²SCAN supercell at one k-point, searched from several starting structures in PBEsol, corrected for its size, and set against HSE06's band edges", "program": "VASP 6.6.1, with our DFT code for the band edges and the permittivity, and pydefect 0.10.1 for the correction", "known_error": "Twenty-four acceptors' levels were 0.26 eV from measured ones on average, and mostly too deep; formation energies were 0.5 eV off for Schottky and Frenkel pairs, nearly all in halides, and a like calculation of neutral oxygen vacancies was 0.8 eV off."}, "notes": ["Charges from +1 to −1 were calculated, in a supercell of 48 atoms whose images lie 9.5 Å apart. There, at one mean-value k-point, away from Γ, VASP relaxed nine defect structures with PBEsol, and then, with r²SCAN, the best at each charge that the defect held. A relaxation stops, often at its first step in the second functional, once it is predicted to gain under 4 meV more in the first or 8 meV in the second, and that gain is counted. One that runs out of steps may have up to 50 meV left. The size correction (after Kumagai and Oba) uses a static permittivity of 26 to 28 by axis.", "Only the nearest neighbours are listed, so longer bonds may be left out."], "caution": "The crystal's structure or ground state is in some doubt; see the notes after the results.", "structure": {"cell": {"a": 6.383, "b": 6.344, "c": 6.442, "beta": 113.64}, "sites": [["Ir", "4e", 0.2153, 0.008, 0.204], ["Sb", "4e", 0.3459, 0.6276, 0.1301], ["As", "4e", 0.1524, 0.136, 0.8226]], "relaxed_in": "r²SCAN", "starting_structure": "a calculated one from the Alexandria database"}, "values": {"host_band_gap_eV": 1.27, "stable_charges": [1, -1], "further_charges_may_be_stable": true, "transition_levels": [{"charges": "+1/-1", "above_valence_band_eV": 0.44, "below_conduction_band_eV": 0.83}], "formation_energy_with_fermi_level_at_valence_band_top_eV": {"+1": 2.99, "0": 3.48, "-1": 3.88}, "formation_energy_with_fermi_level_in_mid_gap_eV": 3.24, "growth_for_these_energies": {"favours_the_defect": "most", "chemical_potentials_from_elements_at_0_K_eV": {"C": 0.0, "As": -0.92}, "in_equilibrium_with": ["elemental C", "elemental Ir", "solid IrSb₂ from the Materials Project"]}, "capture_of_a_carrier": {"charge_before": 0, "captures": "electron", "zero_phonon_line_eV": 0.88, "relaxation_energy_eV": 0.49, "mean_phonon_energy_meV": 20, "huang_rhys_factor": 24.4, "classical_barrier_to_nonradiative_capture_eV": 0.08, "emission_peak_if_radiative_eV": 0.39, "emission_width_at_300_K_eV": 0.38}}, "ground_state": {"method": "r²SCAN", "program": "our DFT code", "energy_above_hull_meV_per_atom": 0, "magnetic_order": "none"}, "notes_on_the_results": {"notes": ["Aligned by the mean electrostatic potential, HSE06's valence-band top lies 0.18 eV below r²SCAN's, and its conduction-band bottom 0.14 eV above r²SCAN's, whose gap is 0.95 eV with the supercell's settings. These values leave out spin–orbit coupling, which narrows the ground state's gap by 0.05 eV. Unless it is said below, a deep level stays put while those edges move, so its depth changes by that edge's shift.", "The level (+1/−1) takes more than one electron at once, but there the charge 0 lies 0.05 eV higher, so near that a negative U isn't shown.", "At a charge of −1, it has 3 Ir at 2.20 to 2.31 Å and 1 Sb at 2.43 Å, where As had 3 Ir at 2.46 Å and 1 Sb at 2.66 Å. At a charge of +1, it has 3 Ir at 2.08 to 2.10 Å, where As had 3 Ir at 2.46 Å and 1 Sb at 2.66 Å (of which 1 Sb is now 3.41 Å away), and lies 0.6 Å off the site.", "At a charge of 0 the defect can capture an electron from the conduction-band bottom, which frees 0.88 eV. The atoms then move, by 4.2 amu^½ Å in mass-weighted distance, and give 0.49 eV to phonons, so the emission peaks at 0.39 eV. Of that relaxation, 0.02 eV is the correction for the cell's size, mostly for the ions' polarisation beyond it. The motion and its forces are only those within the cell. By the forces that set off that motion, the phonons' mean energy is 20 meV, and so the Huang–Rhys factor is 24. That makes the band 0.23 eV wide at half its height in the cold, and 0.38 eV at 300 K. The two states' parabolas cross 0.08 eV up, which is the classical barrier to capture without light. Any error in HSE06's gap passes into these energies. This capture is at the level (0/−1), 0.39 eV above the valence-band top and 0.88 eV below the conduction-band bottom. That isn't among the levels above, since the state at a charge of 0 misses being stable by 0.05 eV where it comes nearest. In that state, with one unpaired electron and 31% of the atoms' spin on one Sb, it has 3 Ir at 2.10 to 2.13 Å, where As had 3 Ir at 2.46 Å and 1 Sb at 2.66 Å (of which 1 Sb is now 3.08 Å away), and lies 0.5 Å off the site. Stiff modes rule the phonons' mean energy, so the Huang–Rhys factor is a lower bound. In our tests in GaN, this method's emission peaks were 0.15 to 0.9 eV too low.", "The remaining notes are on the crystal's structure and ground state.", "Without spin–orbit coupling, a narrow gap in r²SCAN of a compound of Sb, Te, Hg or Tl can be too wide as well as too narrow."]}, "run_times": {"this_property": ["Our DFT code, r²SCAN single point (12 atoms, 40 k-points): 13 s on 4 vCPUs (AMD EPYC).", "Our DFT code, HSE06 single point with band energies (12 atoms, 72 k-points, bands at 5 k-points): 4.0 min on 16 vCPUs (AMD EPYC).", "Our DFT code, r²SCAN single point with band energies (12 atoms, 80 k-points, bands at 4 k-points): 13 s on 4 vCPUs (AMD EPYC).", "Our DFT code, r²SCAN DFPT Γ-point phonons, permittivity and Born charges with their ground state (12 atoms, 96 k-points, 490-point k-mesh for the density and further k-points of its own for the field's response): 3.8 min on 16 vCPUs (AMD EPYC).", "pydefect, finite-size charge corrections, 10 runs: 2 to 3 s each on 4 vCPUs, summing to 22 s.", "Its runs, timed or not, include those on the perfect crystal, and any on an element, but not those behind its hull of competing phases."]}}